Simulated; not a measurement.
{"formula": "TiV2Cr2", "space_group": "Cmcm", "property": "orbital make-up of the electronic states", "method": {"name": "r²SCAN, with Löwdin's projections of the states", "program": "our DFT code", "known_error": "In our tests on 61 crystals, our DFT code and VASP agreed within 0.05 eV on a centre and 1 point on a share nine times in ten, but another choice of orbitals often changes a share by 10 to 60% of itself, and typically moves a centre by 0.1 eV, or by 0.3 for an early metal's d and 0.7 for a metal's p."}, "notes": ["Our DFT code projects the states on free atoms' orbitals, made orthogonal by Löwdin's method, and our own script averages over energy, so counts and shares are approximate.", "A shell's centre is the mean energy of the middle 80% of its filled states, over all its element's atoms, and its marks are the means around their 10% and 90% points. Its count includes its share of the bonds, so a formally empty shell has one too.", "Energies are from the Fermi level, and states are counted down to −17 eV. A shell may have gaps between its marks, so its centre is a mean and needn't be a level. Weight in a distant band can pull a mark far out, and the centre too.", "Densities of states are of both spins, and are converged to about 5%, except beside narrow peaks and in dips. Those at the Fermi level are averaged over about 0.1 eV, so beside a steep edge they take in its tail.", "The rest of the states lies in shells that aren't named, such as most elements' outer s, or in no orbital, as between the atoms. Most metals' empty p shells aren't projected on, so their neighbours' counts and shares take in part of that weight.", "The remaining notes are on the crystal's structure and ground state.", "r²SCAN puts the magnetic metals Cr, Fe and Co too low in energy beside many of their compounds, so one that has been made can seem unstable, most of all where that element is among its competing phases.", "r²SCAN can give a metal moments that are too large, or that the real one lacks, and can choose the wrong order."], "structure": {"cell": {"a": 3.02, "b": 21.211, "c": 4.299}, "sites": [["Ti", "4c", 0, 0.1491, 0.25], ["V", "4c", 0, 0.7577, 0.25], ["V", "4c", 0, 0.9493, 0.25], ["Cr", "4c", 0, 0.352, 0.25], ["Cr", "4c", 0, 0.5463, 0.25]], "relaxed_in": "r²SCAN", "starting_structure": "a calculated one from the Alexandria database"}, "values": {"filled_shells": {"Ti 3d": {"electrons_per_atom": 2.9, "centre_eV": -1.65, "lower_mark_eV": -3.1, "upper_mark_eV": -0.4}, "V 3d": {"electrons_per_atom": 3.9, "centre_eV": -1.42, "lower_mark_eV": -2.9, "upper_mark_eV": -0.3}, "Cr 3d": {"electrons_per_atom": 5.2, "centre_eV": -1.62, "lower_mark_eV": -3.0, "upper_mark_eV": -0.5}}, "states_at_the_fermi_level_per_eV_per_atom": 0.99, "mean_states_per_eV_per_atom_in_ranges_from_the_fermi_level": {"−1.5 to 0 eV": 1.59, "−0.3 to 0 eV": 1.17, "0 to 0.3 eV": 0.83, "0 to 1.5 eV": 0.65}, "shares_at_the_fermi_level_percent": {"V 3d": 44, "Cr 3d": 28, "Ti 3d": 13, "the rest": 16}, "states_at_the_fermi_level_per_eV_per_atom_of_its_element": {"Ti 3d": 0.63, "V 3d": 1.1, "Cr 3d": 0.69}}, "ground_state": {"method": "r²SCAN", "program": "our DFT code", "energy_above_hull_meV_per_atom": 65, "magnetic_order": "antiferromagnetic"}, "notes_on_the_results": {"notes": ["Within 1.5 eV of the Fermi level the density of states, per eV and atom and averaged over about 0.1 eV, is highest (2.00) at −1.00 eV. It stays above half of that from −2.93 to −0.03 eV, which reaches beyond those 1.5 eV. Within 1.5 eV of the Fermi level it is lowest (0.44) at +1.05 eV."]}, "run_times": {"this_property": ["Our DFT code, r²SCAN single point with density of states (20 atoms, 288 k-points, 1,320-point k-mesh for the density of states, spin-polarised): 7.7 min on 16 vCPUs (Intel Xeon)."]}}